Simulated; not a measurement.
{"formula": "Mn3OF8", "space_group": "P-1", "property": "magnetic ground state among collinear orders", "method": {"name": "r²SCAN+U (U = 1.7 eV on Mn)", "program": "dft", "known_error": "On oxides and halides with a U in our tests, it told rightly whether a magnet has a net moment or is an antiferromagnet in 158 of 184, missed measured ordered moments by 0.3 μB on average, and gave an order to 10 of 11 that really have none. Its competing phases and elements may have used any of our builds. Put on one zero, their energies agreed within 0.13 meV per atom in nine of ten, but about one magnetic run in fifty ended in another state."}, "notes": ["The moments are spins alone, and a site's is that within a sphere whose radius is about 0.4 of its atom's shortest bond.", "A label such as Mn1 counts that element's sites, in the structure's order.", "In our tests on five chlorides and bromides, the gap in r²SCAN with a U was up to 1.5 eV too narrow. We have tested no fluoride, whose gap may be several eV too narrow.", "With a U, an order of the d orbitals can distort a crystal far more than it really does."], "caution": "Some of these results are doubtful; see the notes after them.", "values": {"magnetic_order": "ferromagnetic", "kind_of_order_is_decided_in_this_method": true, "net_moment_μB_per_formula_unit": 11.0, "magnetisation_T": 0.9, "site_moments_μB": {"Mn1": 3.33, "Mn2": 3.27, "Mn3": 2.56, "Mn4": 3.31, "O": -0.06, "F5": 0.03, "F7": 0.04, "F3": 0.05}, "list_of_orders_from_another_structure_or_filling": [{"order": "parallel spins", "energy_meV_per_magnetic_atom": 0}, {"order": "spins opposed in all of the Mn–Mn pairs at 3.28 Å, none at 3.63 Å, none at 3.66 Å and none at 3.67 Å", "energy_meV_per_magnetic_atom": 43}, {"order": "spins opposed in none of the Mn–Mn pairs at 3.28 Å, half at 3.63 Å, half at 3.66 Å and half at 3.67 Å", "energy_meV_per_magnetic_atom": 57}, {"order": "spins opposed in none of the Mn–Mn pairs at 3.28 Å, all at 3.63 Å, all at 3.66 Å and none at 3.67 Å", "energy_meV_per_magnetic_atom": 63}, {"order": "spins opposed in all of the Mn–Mn pairs at 3.28 Å, all at 3.63 Å, all at 3.66 Å and all at 3.67 Å", "energy_meV_per_magnetic_atom": 197}]}, "structure": {"cell": {"a": 4.903, "b": 4.965, "c": 13.344, "alpha": 89.39, "beta": 88.32, "gamma": 60.89}, "sites": [["Mn", "1a", 0, 0, 0], ["Mn", "1b", 0, 0, 0.5], ["Mn", "2i", 0.3307, 0.3571, 0.3284], ["Mn", "2i", 0.3514, 0.3518, 0.828], ["O", "2i", 0.3497, 0.6369, 0.2543], ["F", "2i", 0.0019, 0.6224, 0.7398], ["F", "2i", 0.0419, 0.6657, 0.4182], ["F", "2i", 0.0709, 0.3067, 0.9111], ["F", "2i", 0.2779, 0.056, 0.42], ["F", "2i", 0.302, 0.6907, 0.9176], ["F", "2i", 0.3102, 0.9565, 0.0867], ["F", "2i", 0.3579, 0.6957, 0.5885], ["F", "2i", 0.3982, 0.9739, 0.745]], "relaxed_in": "r²SCAN+U (U = 1.7 eV on Mn)", "starting_structure": "a calculated one from the Materials Project"}, "ground_state": {"method": "r²SCAN+U", "program": "dft", "energy_above_hull_meV_per_atom": 55}, "notes_on_the_results": {"notes": ["By their coarse meshes of k-points, the list's energies can be several meV off.", "The runs in the list of orders had another structure, spin state or filling of the orbitals than the ground state, so their energies don't measure the coupling of its spins.", "The crystal's relaxation began in space group C2/c with 24 atoms in the primitive cell, and didn't keep that symmetry.", "The pairs that F bridges at over 140° are Mn–F–Mn at 3.60 to 3.73 Å (140 to 146°).", "This is the lowest state found from 22 collinear starts. The list's distances and energies, per Mn, are from rougher runs with fewer k-points, on one structure from earlier in the search, far from the final one. With the two compared states relaxed and with the full k-points, the best other state (spins opposed in none of the pairs at 3.28 Å, half at 3.63 Å, half at 3.66 Å and none at 3.67 Å) lies 10.7 meV per Mn higher. The list leaves out further states, from +65 up. In the list, the states at 0, +43, +63 and +197 are metals.", "Parallel spins gain 41 meV per Mn by a distortion that changes the crystal's symmetry, to which an opposed order led, and the comparison allows for that.", "The electrons with a U may settle in several states, and this is the lowest that a search found in this cell. The orbitals with a U have less symmetry than the starting structure, and the atoms were free to follow."]}}